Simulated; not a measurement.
{"formula": "Cs3Pb2US6", "space_group": "C2/m", "property": "magnetic ordering temperature, exchange couplings and magnons", "method": {"name": "r²SCAN+rVV10 fit to collinear orders' energies, with a classical Monte Carlo", "program": "The DFT code and UppASD 6.0.2", "known_error": "Our tests had too few crystals with such spins to give its error."}, "notes": ["These values belong to the calculated collinear order, which may well not be the real one, and another order would have others.", "The couplings are from the energies of collinear orders, with the relaxed crystal held. 10 runs were made, in cells of up to 24 atoms. The k-meshes have 12 to 18 points.", "The Curie–Weiss temperature is much rougher than an ordering temperature, and can have the wrong sign where couplings compete.", "With the same couplings, quantum spins S would have mean-field and Curie–Weiss temperatures (S + 1)/S times as large as these classical ones.", "The remaining notes are on the crystal's structure and ground state.", "A partly filled 5f shell has several states in r²SCAN, and a calculation can end in one that is up to 0.1 eV per atom above the lowest, with another gap and another ranking of the magnetic orders.", "The ground state's moments on uranium are the spins alone, without the orbital moments that spin–orbit coupling brings. The real moments on uranium, and their order, may be quite different, or they may vanish.", "r²SCAN puts the filled 5f levels of uranium too high and the empty ones too low, so the real gap may be much wider than r²SCAN's.", "With spin–orbit coupling a gap in r²SCAN+rVV10 is usually too narrow, so it needn't be nearer the real one than the gap without.", "r²SCAN+rVV10 can choose the wrong magnetic order, or give one to a crystal that really has none."], "caution": "Some of these results are doubtful; see the notes after them.", "structure": {"cell": {"a": 7.366, "b": 12.687, "c": 8.241, "beta": 106.97}, "sites": [["Cs", "2a", 0, 0, 0], ["Cs", "4g", 0, 0.3207, 0], ["Pb", "4h", 0, 0.1653, 0.5], ["U", "2d", 0, 0.5, 0.5], ["S", "4i", 0.2665, 0, 0.6925], ["S", "8j", 0.2112, 0.35, 0.6857]], "relaxed_in": "r²SCAN+rVV10", "starting_structure": "a calculated one from the Alexandria database"}, "values": {"curie_temperature_K": null}, "ground_state": {"method": "r²SCAN+rVV10", "program": "dft", "energy_above_hull_meV_per_atom": 0, "magnetic_order": "ferromagnetic", "kind_of_order_is_decided_in_this_method": false}, "notes_on_the_results": {"notes": ["The fit is too poor for any of the figures below to be given as a value. Such a misfit comes from couplings of more than two spins, from orbitals that are filled differently in different orders, or from longer couplings than could be fitted.", "They are fitted to E = −Σ J e·e over pairs of unit vectors, so a positive J favours parallel spins. There are 4 couplings, out to 9.3 Å, which take in those of longer bonds. Of the couplings, 3 are too small to tell from none, and taken as none. The fit misses the energies by 0.09 meV per spin, where those energies span 0.32 meV per spin. The spins are U 1.0 μB, by the orders' net moments. Spin–orbit coupling is left out, and the functional describes the f moments of U badly, so what follows may be far from the truth.", "The chief couplings in meV, each with the first atom's number of such neighbours: U–U −0.06 (4 at 7.33 Å).", "All of one atom's couplings add up to: U −0.26 meV.", "Cooled in UppASD, the model ends in a spiral or canted state, 0.26 meV per spin below this order. In that state the U–U pairs at 7.33 Å that are parallel in this order have a mean cosine of −1.00.", "In a classical Monte Carlo (UppASD) the cooled state orders at 0.42 K, against 1.00 K in mean field. That state isn't the collinear order that was calculated. In one direction its order has next to no stiffness, since its layers or chains are hardly coupled or since couplings cancel, and a lone layer or chain of such spins never quite orders. So the Monte Carlo's figure is only an estimate: the temperature at which the order spreads across the finite sample that was simulated, or across one of its layers. Whether and where the real crystal orders would depend on its anisotropy and on quantum fluctuations, which are left out. The Curie–Weiss temperature is −1.00 K for these classical spins.", "The remaining notes are on the crystal's structure and ground state.", "The magnetic order is undecided, since the lowest states are too close to rank with confidence. The spins lie 7.3 Å or more apart and hardly couple, so they would be paramagnetic at all but the lowest temperatures.", "The gap depends on the order: in r²SCAN+rVV10 and on the same k-points, another state, with opposed spins and no net moment, has a gap that is 0.09 eV wider."]}, "run_times": {"this_property": ["r²SCAN+rVV10 single point, 10 runs (24 atoms, spin-polarised): from 8 s (12 k-points) to 25 s (18 k-points) on 16 vCPUs, summing to 2.7 min.", "UppASD, classical Heisenberg Monte Carlo temperature scan with the model's ground state (1 spin and 2 couplings per cell, supercells of some thousands of spins): 46 s on 16 vCPUs (Intel Xeon).", "Together these used 56 vCPU-minutes."]}}